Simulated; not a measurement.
{"series": "RuO4* → RuO3* + O* on RuAl(100)", "what_changes": "the layer that covers the face", "about": "These values are gathered from the members' own records, and the series may have further members that aren't given here. A pair of members is compared in the methods that have both. The methods disagree on it if two put it in opposite orders, each by more than any stated margin, and it's otherwise too close to tell if one is within that margin. Signs are counted likewise. A percentage is null where the mean size is within the margin. Agreement between methods doesn't show that they're right.", "quantities": [{"quantity": "the top above the free molecule, in eV", "methods_and_checks": ["Plane-wave PAW DFT. rev-vdW-DF2 made the structures and vibrations, from starts that learned potentials proposed, and r²SCAN+rVV10, optB88-vdW and RPBE are single points on those structures. optB88-vdW is close kin to rev-vdW-DF2, so their agreement shows little. RPBE has no dispersion, so it binds large fragments too weakly, to the slab and to each other. A star marks what is adsorbed. Energies are electronic, with no zero-point energy unless they say so. PET-MAD ran with D3 dispersion. A covered cell keeps its whole layer, and no barrier to getting through that is counted. Against 15 barriers of small molecules on Ru, Rh, Ir and NiAl, derived from measurements (three are those of functionals that match molecular beams, one of them RPBE), the mean absolute error was 0.41 eV (46% of the mean size) in rev-vdW-DF2, 0.50 (55%) in r²SCAN+rVV10, 0.35 (39%) in optB88-vdW and 0.16 (18%) in RPBE. On average rev-vdW-DF2 put the 7 from the gas 0.56 eV (77%) too low, the 5 splittings on the surface 0.29 eV (31%) too low and the 3 recombinations 0.28 eV (22%) too high. In rev-vdW-DF2, 29 differences between them of over 0.2 eV (0.87 on average) were 58% off, and 86% had the right sign. So rev-vdW-DF2 missed our pass mark (0.2 eV and 25%, with differences under 50% off and 85% right in sign). RPBE met it. Trends between faces are barely tested. No measured case had a halogen, a precursor or a large ligand, or was on Mo or a silicide. That check is of clean faces. Among spectators only two values were checked, water's binding among O on Ru and CO's barrier to burning among O on Rh (with 0.44 of a layer, against the measured 0.5), and the mean absolute error was 0.18 eV (20% of the mean size) in rev-vdW-DF2, 0.33 (37%) in r²SCAN+rVV10, 0.18 (21%) in optB88-vdW and 0.27 (30%) in RPBE. These are too few for a pass."], "members": [{"member": "none", "rev-vdW-DF2": -7.13, "r²SCAN+rVV10": -7.52, "optB88-vdW": -7.58, "RPBE": -5.51}, {"member": "CH3*, 3 in the cell, or 2.8 a nm²", "note": "Its own record lists doubts.", "rev-vdW-DF2": -6.83, "r²SCAN+rVV10": -7.32, "optB88-vdW": -7.14, "RPBE": -4.85}, {"member": "CH3CH(CH2)CH3*, 3 in the cell, or 2.8 a nm² (CH3CH(CH2)CH3 is isobutyl, C4H9)", "note": "On the lowest proposed path DFT found no saddle, and its products relaxed straight back to the reactants. The path may rise further, so the barrier is a lower bound for it. Its own record lists doubts.", "rev-vdW-DF2": -6.71, "r²SCAN+rVV10": -7.26, "optB88-vdW": -7.05, "RPBE": -4.4}, {"member": "C2H5*, 5 in the cell, or 4.7 a nm²", "note": "On the lowest proposed path DFT couldn't converge this step's saddle, so the barrier is only an estimate, which may be too high or too low. Its own record lists doubts. ", "rev-vdW-DF2": -6.01, "r²SCAN+rVV10": -6.63, "optB88-vdW": -6.3, "RPBE": -3.51}, {"member": "CH3*, 7 in the cell, or 6.5 a nm²", "note": "Its own record lists doubts. ", "rev-vdW-DF2": -5.11, "r²SCAN+rVV10": -5.87, "optB88-vdW": -5.43, "RPBE": -2.44}, {"member": "Al*, 16 in the cell, or 14.9 a nm²", "note": "On the lowest proposed path DFT couldn't converge this step's saddle, so the barrier is only an estimate, which may be too high or too low. Its own record lists doubts.", "r²SCAN+rVV10": -11.46, "optB88-vdW": -11.14, "RPBE": -8.5}, {"member": "H*, 18 in the cell, or 16.7 a nm²", "note": "Its own record lists doubts. ", "rev-vdW-DF2": -6.4, "r²SCAN+rVV10": -7.38, "optB88-vdW": -6.84, "RPBE": -4.47}, {"member": "O*, 18 in the cell, or 16.7 a nm²", "note": "Its own record lists doubts. ", "rev-vdW-DF2": -3.62, "r²SCAN+rVV10": -4.46, "optB88-vdW": -3.96, "RPBE": -2.0}, {"member": "Ru*, 24 in the cell, or 22.3 a nm²", "note": "Its own record lists doubts. ", "rev-vdW-DF2": -7.58, "r²SCAN+rVV10": -7.47, "optB88-vdW": -7.4, "RPBE": -5.16}]}]}